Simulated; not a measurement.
{"formula": "Pt7Ge", "space_group": "Fm-3m", "property": "Bader charges", "method": {"name": "r²SCAN, with Bader's analysis of the density", "program": "our DFT code", "known_error": "In our tests on over 100 crystals, our DFT code's and VASP's mean charges of an element differed by 0.01 e in the median, and by about 0.3 e at most, in perchlorates, where our DFT code's match a calculation with all the electrons."}, "notes": ["Sites are numbered by element in the order of the structure's list, and are given only where an element's atoms differ by 0.05 e or more.", "A Bader charge is not an oxidation state: in a salt it's usually smaller, and in an alloy it also counts how the atoms share the space.", "Our own script averages the atoms' charges, and gives any maximum of the density on a bond between two like atoms of a non-metal or metalloid to those atoms.", "Electrons between the atoms, as in an electride, count as an atom's unless the density has a maximum there.", "The values leave out spin–orbit coupling."], "values": {"mean_charges_e": {"Pt": -0.12, "Ge": 0.82}, "charges_of_unlike_sites_e": {"Pt1": -0.02, "Pt2": -0.13}, "mean_basin_volumes_Å3": {"Pt": 15.7, "Ge": 12.0}}, "structure": {"cell": {"a": 7.877}, "sites": [["Pt", "4a", 0, 0, 0], ["Pt", "24d", 0, 0.25, 0.25], ["Ge", "4b", 0.5, 0.5, 0.5]], "relaxed_in": "r²SCAN", "starting_structure": "a calculated one from the Alexandria database"}, "ground_state": {"method": "r²SCAN", "program": "our DFT code", "energy_above_hull_meV_per_atom": 37, "magnetic_order": "none"}, "run_times": {"this_property": ["Our DFT code, r²SCAN single point with Bader charges (8 atoms, 9×9×9 k-mesh): 11 s on 4 vCPUs (AMD EPYC)."]}}